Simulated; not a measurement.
{"formula": "BaAl2O4", "space_group": "P6_322", "property": "electric field gradients and quadrupole couplings", "method": {"name": "r²SCAN", "program": "dft", "known_error": "In our tests on 74 crystals, 83 quadrupole couplings of various elements lay typically 10% from the measured ones, and within 25% four times in five, though small ones can be far off."}, "notes": ["The gradients are for atoms at rest. Vzz is the tensor's principal value of largest size. A coupling is the size of eQVzz/h, for the isotope's tabulated quadrupole moment Q (Stone, IAEA, INDC(NDS)-0833, 2021). A site's number counts its element's sites in the structure's order.", "The remaining notes are on the crystal's structure and ground state.", "The gap in r²SCAN is typically 20 to 30% too narrow, by our tests."], "structure": {"cell": {"a": 5.203, "c": 8.894}, "sites": [["Ba", "2b", 0, 0, 0.25], ["Al", "4f", "1/3", "2/3", 0.0541], ["O", "2c", "1/3", "2/3", 0.25], ["O", "6g", 0.6463, 0, 0]], "relaxed_in": "r²SCAN", "starting_structure": "a calculated one from the Materials Project"}, "values": {"sites": {"Ba": {"Vzz_1e21_V_per_m2": -12.9, "asymmetry": 0.0, "isotope": "137Ba", "quadrupole_coupling_size_MHz": 73.6, "highest_NQR_line_MHz": 36.8}, "Al": {"Vzz_1e21_V_per_m2": 0.69, "asymmetry": 0.0, "Vzz_axis": "along c (towards a neighbouring O)", "isotope": "27Al", "quadrupole_coupling_size_MHz": 2.44, "highest_NQR_line_MHz": 0.733}, "O1": {"Vzz_1e21_V_per_m2": 2.44, "asymmetry": 0.0, "isotope": "17O", "quadrupole_coupling_size_MHz": 1.51, "highest_NQR_line_MHz": 0.453}, "O2": {"Vzz_1e21_V_per_m2": 2.66, "asymmetry": 0.18, "isotope": "17O", "quadrupole_coupling_size_MHz": 1.65, "highest_NQR_line_MHz": 0.491}}}, "ground_state": {"method": "r²SCAN", "program": "dft", "energy_above_hull_meV_per_atom": 0, "magnetic_order": "none"}, "notes_on_the_results": {"notes": ["By Löwdin's projections, Al's p orbital along the axis of Vzz holds 0.41 electrons, and the two across it 0.42 each on average. These counts move charge from anions to cations, so they compare only between sites with like neighbours, and to about 0.03 electron. So small an imbalance says little about the gradient."]}, "run_times": {"this_property": ["r²SCAN single point with electric field gradients (14 atoms, 245 k-points): 9 s on 4 vCPUs (AMD EPYC).", "r²SCAN single point (14 atoms, 245 k-points): 23 s on 4 vCPUs (Intel Xeon).", "Together these used 2.1 vCPU-minutes."]}}